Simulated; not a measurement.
{"formula": "Mg2HfTiN4", "space_group": "P2/m", "property": "spin–orbit splittings at the band edges", "method": {"name": "r²SCAN with spin–orbit coupling", "program": "dft", "known_error": "In our tests on 11 semiconductors with no atom heavier than tellurium, r²SCAN's split-off energies were typically 5% under the measured ones (in Carrier and Wei, arXiv:cond-mat/0403409), while its gaps are usually too narrow, and its spin splittings have had only one test against measurement (Sakano et al., arXiv:1205.3005)."}, "notes": ["The bands, and so the gap, were made self-consistent with spin–orbit coupling, with no atom moved.", "The crystal has an inversion, which with time reversal keeps every level twofold, so no band's spins are split."], "values": {"r²SCAN_gap_without_the_coupling_eV": 0.9, "r²SCAN_gap_with_the_coupling_eV": 0.88, "valence_top_at": "Γ", "conduction_bottom_at": "Γ", "valence_spin_splitting_meV": 0, "valence_spin_splitting_coefficient_α_eV_Å": 0, "conduction_spin_splitting_meV": 0, "conduction_spin_splitting_coefficient_α_eV_Å": 0}, "structure": {"cell": {"a": 5.363, "b": 3.103, "c": 5.36, "beta": 109.45}, "sites": [["Mg", "1a", 0, 0, 0], ["Mg", "1e", 0.5, 0.5, 0], ["Hf", "1f", 0, 0.5, 0.5], ["Ti", "1g", 0.5, 0, 0.5], ["N", "2m", 0.2532, 0, 0.7356], ["N", "2n", 0.2639, 0.5, 0.2685]], "relaxed_in": "r²SCAN", "starting_structure": "a calculated one from the Alexandria database"}, "ground_state": {"method": "r²SCAN", "program": "dft", "energy_above_hull_meV_per_atom": 30, "magnetic_order": "none"}, "notes_on_the_results": {"notes": ["Without the coupling, the valence edge at Γ has three levels within 225 meV. With it, the second pair of levels there lies 59 meV lower than the first, and the third 244 meV lower. The closest fit to one threefold level has a split-off energy of 78 meV. That doesn't count as a value, since unrelated levels can fit an energy so far under their spread by chance.", "Without the coupling, the conduction edge isn't a threefold level that lies clear of the other bands, so it gets no split-off energy.", "The remaining notes are on the crystal's structure and ground state.", "At its size, the gap in r²SCAN is typically 20 to 40% too narrow, by our tests, and can be under half the real one."]}, "run_times": {"this_property": ["r²SCAN+SOC single point with band energies (8 atoms, 168 k-points, with a search for the band edges over many further k-points): 18 s on 16 vCPUs (AMD EPYC)."]}}